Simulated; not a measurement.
{"formula": "PtCu4", "space_group": "I4/m", "property": "surface energy and work function", "of": {"face": "(1 0 1)", "termination": "Cu, with Cu at 0.65 Å and Pt at 1.26 Å beneath it as cut"}, "method": {"name": "r²SCAN on a slab", "program": "dft", "known_error": "In our r²SCAN tests, work functions were 0.2 eV too low on average and up to 0.7 (37 faces of 16 crystals), and five elements' mean surface energies within 21% of measurement; compounds' are untested."}, "notes": ["The surface stress is rough: in our test on one face of a metal, it went from 0.8 to 1.9 N/m with the mesh and the thickness.", "The cut breaks 45.6 Cu–Cu (2.52 to 2.64 Å) and 20.3 Pt–Cu (2.61 Å) bonds per nm², for the two new faces together.", "The slab is bare and stoichiometric. A learned potential (PET-OMat) chose its cut and starting positions, from which r²SCAN relaxed it. A reconstruction may have been missed, and no other thickness was tried.", "The values leave out spin–orbit coupling."], "structure": {"cell": {"a": 5.759, "c": 3.716}, "sites": [["Pt", "2a", 0, 0, 0], ["Cu", "8h", 0.1967, 0.4042, 0]], "relaxed_in": "r²SCAN", "starting_structure": "a calculated one from the Alexandria database", "slab": {"atoms": 25, "thickness_A": 15.6, "surface_cell": {"a": 4.48, "b": 4.48, "gamma": 80.1}}}, "values": {"surface_energy_J_per_m2": 1.75, "work_function_eV": 4.55, "tensile_surface_stress_averaged_over_directions_N_per_m": 1.0, "outer_atoms_move_out_from_slab_middle_A": {"Cu": -0.22}}, "ground_state": {"method": "r²SCAN", "program": "dft", "energy_above_hull_meV_per_atom": 20, "magnetic_order": "none"}, "run_times": {"this_property": ["The learned potential PET-OMat, first guess at the structure, which DFT may not use (5 atoms): 8 s on 4 vCPUs (AMD EPYC).", "The learned potential PET-OMat, screening and relaxations of candidate slabs, 3 runs (at most 112 atoms): from 23 s (1 face) to 86 s (15 faces) on 16 vCPUs (Intel Xeon), summing to 2.2 min.", "r²SCAN relaxation in a fixed cell, 3 runs (cell with vacuum, 4 steps): from 19 s (20 atoms, 100 k-points) to 52 s (25 atoms, 81 k-points) on 16 vCPUs (AMD EPYC), summing to 1.7 min.", "r²SCAN single point, 3 runs (cell with vacuum): from 44 s (25 atoms, 169 k-points) to 50 s (20 atoms, 225 k-points) on 16 vCPUs, summing to 2.4 min.", "r²SCAN single point, 3 runs (5 atoms): from 53 s (3,224 k-points) to 3.1 min (3,549 k-points) on 4 vCPUs, summing to 7.0 min.", "Together these used 2.2 vCPU-hours.", "These runs were for 3 cuts of its faces together."]}}